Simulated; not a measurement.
{"property": "adsorption energy", "adsorbate": "NO", "adsorbate_name": "nitric oxide", "adsorbate_formula": "NO", "surface": "bare NiAl(110)", "series": ["Adsorption of light diatomic gases on bare NiAl(110), changing the molecule", "Adsorption of NO on bare silicides and aluminides, changing the compound"], "definition": "The energy of the slab with one adsorbate, less those of the relaxed clean slab and the free adsorbate, so that a negative one means binding. It has no zero-point, thermal or spin–orbit term.", "method": "Plane-wave PAW DFT, with a dipole correction and Gaussian smearing of 0.2 eV, extrapolated to none. r²SCAN+rVV10 relaxed the slabs at a cutoff of 570 eV with a shifted 2×2 mesh, and their energies are single points with a Γ-centred 3×3 mesh. rev-vdW-DF2, vdW-DF2 and RPBE each relaxed the lowest structure and its references again, with no search of its own (so a looser form may be lower in it) and with the slab scaled to its own lattice, at 510 eV (570 for vdW-DF2). The free adsorbate is in a box, at Γ with 0.01 eV of smearing. The DFT code's cutoffs are the middle of a smooth edge, and its single points have its search for lower electronic states. The slab's runs have no spin, and that with the adsorbate was tested for a magnetic state.", "slab": "The slab was cut from the bulk crystal, with 4 atomic layers. The lowest 2 are held at the bulk's places. Its cell has 32 Ni and 32 Al, and one adsorbate on one side, which is 1.08 per nm².", "search": "The learned potential PET-MAD with D3 and another learned potential proposed poses from 208 starts and 24 further moves. DFT took a few steps in 10 trials, and went on to relax 2. The search was for the whole molecule, and didn't look for its reactions, whose products may lie much lower. Starts were put in contact, so a barrier may lie between the gas and a structure here.", "known_errors": "Against 21 measured energies of atoms, CH₃, CO and NO on late transition metals, most at a higher coverage than ours, r²SCAN+rVV10 failed our check. It missed them by 0.55 eV on average (23% of their mean), always binding too strongly, and changes between like cases by 0.14 eV (38%). The other methods' errors in the energies were 20% in rev-vdW-DF2, 8% in vdW-DF2 and 8% in RPBE. For CO and NO alone r²SCAN+rVV10's error was 51%, and it put CO on another site on 4 of 5 metals where it is measured on top. Against the RPA on its own structures, on Cu, Ru, Mo and TiN, r²SCAN+rVV10 bound molecules more strongly by 0.42 eV on average (44%, in 38 cases), and atoms and radicals by 0.45 eV (12%, in 17). rev-vdW-DF2 did so by 21% and 13%. In 70 random cases, two searches that were at least as thorough as this one differed by over 0.05 eV in five (by up to 1.2 eV, or about 50%), and in a sixth only one of them found a minimum with the molecule whole. So a lower structure is missed in a few per cent or more. In 25 cases, 1.3 to 2 times the area moved the energy by 0.02 eV on average (1%), and 0.19 at most. On ten metallic faces two more held layers moved CO's and O's energies by 0.06 eV on average (2%), and by 0.13 at most.", "adsorption_energy_eV": {"r²SCAN+rVV10": -2.05, "rev-vdW-DF2": -2.03, "vdW-DF2": null, "RPBE": -1.2}, "why_null": {"vdW-DF2": "It didn't keep this form in that functional. It is split into N (bonded to the surface's Al and Ni) and O (bonded to the surface's Al). Within the adsorbate 1 N–O bond opened. Within the slab 1 Ni–Ni bond opened."}, "agreement": "The 3 functionals agree on the sign. They span 0.85 eV, or 41% of r²SCAN+rVV10's value.", "log10_of_the_desorption_rate_per_s": {"about": "Only an estimate, which takes the binding energy for the barrier. Its prefactor of 1e15 per second is assumed, and could be off by two or three powers of ten. Each 0.1 eV of error in the energy is about another, and r²SCAN+rVV10 mostly binds too strongly, so the true rate is probably higher, and may lie outside the range. A reaction may come first.", "150 °C": {"r²SCAN+rVV10": -9, "range_over_the_functionals": [-9, 1]}, "300 °C": {"r²SCAN+rVV10": -3, "range_over_the_functionals": [-3, 4]}}, "in_r²SCAN+rVV10": {"geometry": {"about": "A bond here is a distance within 0.4 Å of the sum of two covalent radii, or 0.3 Å with H.", "binding": "Its N is bonded to 1 Al and 2 Ni of the surface; its O is bonded to 1 Al of the surface.", "bonds_to_the_surface": {"adsorbate N to surface Ni": {"ang": [1.88, 1.88], "bond_index_ICOBI": [0.32, 0.31]}, "adsorbate O to surface Al": {"ang": [1.84], "bond_index_ICOBI": [0.47]}, "adsorbate N to surface Al": {"ang": [1.93], "bond_index_ICOBI": [0.62]}}, "height_of_its_lowest_N_over_the_outermost_Al_and_Ni_ang": 0.53, "its_most_changed_bonds_free_and_adsorbed_ang": {"N–O": [[1.146, 1.423]]}, "largest_move_in_the_slab_but_for_H_ang": {"Ni": 0.36}, "shortest_distance_to_its_periodic_images_ang": 9.14}, "parts_of_the_energy_eV": {"straining_the_slab": 0.68, "straining_the_adsorbate": 2.17, "joining_the_two_in_those_shapes": -4.9}, "rVV10's_term_within_the_whole_eV": -0.18, "bader_charges_e": {"net_on_the_adsorbate's_atoms": -1.92, "at_its_closest_bonds_before_and_after": {"surface Ni": [-1.81, -1.13], "adsorbate O": [-0.45, -0.85], "adsorbate N": [0.45, -1.07], "surface Al": [1.51, 1.96]}}, "dipole_of_the_free_adsorbate_debye": 0.18, "work_function_clean_and_covered_eV": [4.87, 4.96], "d_band_centre_of_the_clean_site_from_the_fermi_level_eV": {"Ni": -1.65}, "moments_muB": {"free_adsorbate": 1.0, "clean_slab": 0.0, "slab_with_the_adsorbate": 0.0, "of_which_on_the_adsorbate_by_hirshfeld": 0.0}, "vibrations": {"about": "Harmonic and unscaled. The slab is fixed but for atoms bonded to the adsorbate (unless 6.5 or more times as heavy as their partner), so some modes are partly the slab's. The zero-point change is with all of it fixed. The adsorbed list has only modes with over 12% of their kinetic energy on the adsorbate. Modes against the surface are rough, and those under 100 cm⁻¹ aren't listed.", "free_per_cm": [1957], "adsorbed_per_cm": [874, 608, 584, 428, 376, 241, 212, 187, 138], "change_of_zero_point_energy_on_adsorption_eV": 0.04}, "other_relaxed_structures": [{"binding": "Its N is bonded to 1 Al and 2 Ni of the surface; its O is bonded to 1 Al and 1 Ni of the surface.", "closest_bonds": ["adsorbate N to surface Ni, 1.85 Å", "adsorbate N to surface Ni, 1.91 Å"], "energy_from_the_same_zero_eV": -2.04}], "structure": {"about": "In Å, from the slab's nearest atom, with z along the outward normal.", "cell_ang": [[11.43, 0.0, 0.0], [-5.715, 8.082, 0.0], [0.0, 0.0, 23.0]], "adsorbate": ["N 0.00 2.25 0.32", "O -0.03 1.26 1.34"], "nearest_atoms_of_the_slab": ["Al 0.00 0.00 0.00", "Ni 1.78 2.14 -0.27", "Ni -1.78 2.13 -0.28", "Al -0.01 4.15 -0.07", "Al 0.00 2.06 -2.14", "Ni 1.40 4.08 -2.22", "Ni -1.41 4.08 -2.21", "Al -2.95 0.01 -0.15", "Al 2.94 0.01 -0.14", "Al 2.95 4.19 -0.12", "Al -2.96 4.18 -0.11", "Ni 1.40 0.06 -2.19", "Ni -1.41 0.06 -2.19", "Ni -1.42 -1.92 -0.34", "Ni 1.41 -1.93 -0.34", "Al 2.89 2.07 -2.29"]}}, "as_the_other_functionals_relaxed_it": {"rev-vdW-DF2": {"lattice_longer_by_percent": 0.8, "bond_from_its_N_to_Ni_ang": 1.9}, "RPBE": {"lattice_longer_by_percent": 2.1, "bond_from_its_N_to_Ni_ang": 1.92}}, "orbital_levels_from_the_vacuum_eV": {"about": "An empty level within 1.2 eV of the vacuum is left out.", "r²SCAN+rVV10": {"free_adsorbate": {"highest_filled": -4.91, "lowest_empty": -3.91}}}, "runs_below": "They are those on the slab with its adsorbate, and any that ran out of memory. The references' had like inputs, and are left out with their warnings. The first steps were stopped after six on purpose, which the DFT code can call a failure.", "run_times": ["relaxations with a learned potential, and not DFT (66 atoms): 16 s on one shared H100.", "search for poses with the learned potential PET-MAD-S 1.6.0 and D3 (66 atoms): 265 s on 16 vCPUs (Intel Xeon).", "r²SCAN+rVV10 first steps from several poses in the DFT code, 3 runs (66 atoms): 613 to 739 s each on 8 vCPUs (AMD EPYC).", "r²SCAN+rVV10 relaxation (66 atoms): 208 s on 8 vCPUs (Intel Xeon).", "r²SCAN+rVV10 forces at displaced structures, for vibrations, in the DFT code (66 atoms): 1,208 s on 8 vCPUs (AMD EPYC).", "r²SCAN+rVV10 single point, 2 runs (66 atoms): 162 to 799 s each on 8 vCPUs (AMD EPYC).", "rev-vdW-DF2 relaxation (66 atoms): 69 s on 8 vCPUs (AMD EPYC).", "rev-vdW-DF2 single point (66 atoms): 55 s on 8 vCPUs (Intel Xeon).", "vdW-DF2 relaxation (66 atoms): 100 s on 8 vCPUs (AMD EPYC).", "vdW-DF2 single point (66 atoms): 87 s on 8 vCPUs (AMD EPYC).", "RPBE relaxation (66 atoms): 36 s on 8 vCPUs (AMD EPYC).", "RPBE single point (66 atoms): 54 s on 8 vCPUs (Intel Xeon)."]}